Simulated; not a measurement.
{"formula": "Cm3CoAl3Ge2", "space_group": "P-62m", "property": "Bader charges", "method": {"name": "r²SCAN, with Bader's analysis of the density", "program": "our DFT code", "known_error": "In our tests on over 100 crystals, our DFT code's and VASP's mean charges of an element differed by 0.01 e in the median, and by about 0.3 e at most, in perchlorates, where our DFT code's match a calculation with all the electrons."}, "notes": ["A Bader charge is not an oxidation state: in a salt it's usually smaller, and in an alloy it also counts how the atoms share the space.", "Our own script averages the atoms' charges, and gives any maximum of the density on a bond between two like atoms of a non-metal or metalloid to those atoms.", "Electrons between the atoms, as in an electride, count as an atom's unless the density has a maximum there.", "The values leave out spin–orbit coupling.", "The remaining notes are on the crystal's structure and ground state.", "Nearly all the compounds of Cm from which the hull is built are copies of like elements' compounds, so a missing competing phase is likelier than usual.", "r²SCAN puts the magnetic metals Cr, Fe and Co too low in energy beside many of their compounds, so one that has been made can seem unstable, most of all where that element is among its competing phases.", "r²SCAN can give a metal moments that are too large, or that the real one lacks, and can choose the wrong order."], "caution": "The crystal's structure or ground state is in some doubt; see the notes after the results.", "values": {"mean_charges_e": {"Cm": 1.22, "Co": -2.0, "Al": 0.67, "Ge": -1.84}, "mean_basin_volumes_Å3": {"Cm": 20.6, "Co": 22.0, "Al": 13.9, "Ge": 26.6}}, "structure": {"cell": {"a": 7.001, "c": 4.217}, "sites": [["Cm", "3f", 0.4024, 0, 0], ["Co", "1a", 0, 0, 0], ["Al", "3g", 0.7765, 0, 0.5], ["Ge", "2d", "1/3", "2/3", 0.5]], "relaxed_in": "r²SCAN", "starting_structure": "a calculated one, made by putting other elements into a structure from the Materials Project or the Crystallography Open Database, with its cell estimated from like compounds, by learned potentials and a fit to DFT's volumes"}, "ground_state": {"method": "r²SCAN", "program": "our DFT code", "energy_above_hull_meV_per_atom": 11, "magnetic_order": "ferromagnetic", "kind_of_order_is_decided_in_this_method": false}, "notes_on_the_results": {"notes": ["The remaining notes are on the crystal's structure and ground state.", "The magnetic order is undecided, since the lowest states are too close to rank with confidence."]}, "run_times": {"this_property": ["Our DFT code, r²SCAN single point with Bader charges (9 atoms, 588 k-points, spin-polarised): 4.4 min on 4 vCPUs (Intel Xeon)."]}}